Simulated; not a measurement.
{"formula": "CaAgIn2Br5", "space_group": "Cmc2_1", "property": "orbital make-up of the electronic states", "method": {"name": "r²SCAN+rVV10, with Löwdin's projections of the states", "program": "our DFT code", "known_error": "In our tests on 61 crystals, our DFT code and VASP agreed within 0.05 eV on a centre and 1 point on a share nine times in ten, but another choice of orbitals often changes a share by 10 to 60% of itself, and typically moves a centre by 0.1 eV, or by 0.3 for an early metal's d and 0.7 for a metal's p."}, "notes": ["Our DFT code projects the states on free atoms' orbitals, made orthogonal by Löwdin's method, and our own script averages over energy, so counts and shares are approximate.", "A shell's centre is the mean energy of the middle 80% of its filled states, over all its element's atoms, and its marks are the means around their 10% and 90% points. Its count includes its share of the bonds, so a formally empty shell has one too.", "Energies are from the valence-band top, and states are counted down to −12 eV, or −17 for In 5s, In 5p and Br 4p. A shell may have gaps between its marks, so its centre is a mean and needn't be a level. Weight in a distant band can pull a mark far out, and the centre too.", "The shares of the highest filled and the lowest empty state are means over any states that are degenerate with them. Those within 0.3 eV can differ, since a flatter band nearby can outweigh that state.", "The rest of the states lies in shells that aren't named, such as most elements' outer s, or in no orbital, as between the atoms. Most metals' empty p shells aren't projected on, so their neighbours' counts and shares take in part of that weight.", "The empty d shell of Ca is projected on for the shares, and not for the counts.", "The d shell of Ca is wide enough to take in part of the neighbours' states, so its weight in the filled states can be too high.", "These states are calculated without spin–orbit coupling, which would split Br 4p and In 5p.", "The remaining notes are on the crystal's structure and ground state.", "r²SCAN+rVV10 puts Cu's and Ag's filled d levels too high, so such a compound's gap is typically 1 to 2 eV too narrow, and can close."], "structure": {"cell": {"a": 4.304, "b": 18.565, "c": 13.802}, "sites": [["Ag", "4a", 0, 0.0413, 0], ["Ca", "4a", 0, 0.2951, 0.4165], ["In", "4a", 0, 0.3733, 0.1153], ["In", "4a", 0, 0.3934, 0.7558], ["Br", "4a", 0, 0.0093, 0.6749], ["Br", "4a", 0, 0.1398, 0.4287], ["Br", "4a", 0, 0.1937, 0.0587], ["Br", "4a", 0, 0.2127, 0.776], ["Br", "4a", 0, 0.4507, 0.388]], "relaxed_in": "r²SCAN+rVV10", "starting_structure": "a calculated one from the Alexandria database"}, "values": {"filled_shells": {"Ag 4d": {"electrons_per_atom": 9.9, "centre_eV": -2.93, "lower_mark_eV": -4.3, "upper_mark_eV": -1.4}, "In 5s": {"electrons_per_atom": 1.9, "centre_eV": -2.74, "lower_mark_eV": -5.1, "upper_mark_eV": -0.5}, "In 5p": {"electrons_per_atom": 0.9, "centre_eV": null, "lower_mark_eV": null, "upper_mark_eV": -1.7}, "Br 4p": {"electrons_per_atom": 5.5, "centre_eV": -2.98, "lower_mark_eV": -4.5, "upper_mark_eV": -1.4}}, "shares_within_0.3_eV_of_the_valence_band_top_percent": {"In 5s": 47, "Br 4p": 46, "In 5p": 3, "Ag 4d": 2, "Ca 3d": 1, "the rest": 1}, "shares_within_0.3_eV_of_the_conduction_band_bottom_percent": {"In 5p": 76, "Br 4p": 5, "Ca 3d": 2, "In 5s": 1, "the rest": 15}, "shares_of_the_highest_filled_state_percent": {"In 5s": 49, "Br 4p": 45, "In 5p": 2, "Ag 4d": 1, "Ca 3d": 1, "the rest": 1}, "shares_of_the_lowest_empty_state_percent": {"In 5p": 81, "Br 4p": 4, "Ca 3d": 2, "the rest": 13}}, "ground_state": {"method": "r²SCAN+rVV10", "program": "our DFT code", "energy_above_hull_meV_per_atom": 64, "magnetic_order": "none"}, "notes_on_the_results": {"notes": ["Part of In 5p lies far down, among the s bands, which pull its lower mark down to −15.1 eV, and can pull its centre too, which comes out at −5.01 eV, so neither is given as a value."]}, "run_times": {"this_property": ["Our DFT code, r²SCAN+rVV10 single point with density of states, 2 runs (18 atoms, 108 k-points, 676-point k-mesh for the density of states): 3.1 to 4.2 min each on 16 vCPUs (Intel Xeon).", "Of these, the runs added for the analysis of the shells (methods run: r²SCAN+rVV10) used 67 vCPU-minutes.", "Of these, the runs added for the analysis of the band edges (methods run: r²SCAN+rVV10) used 50 vCPU-minutes.", "A calculation may also rest on runs that weren't added for it."]}}